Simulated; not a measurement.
{"formula": "MnCr2TiO6", "space_group": "R3", "property": "orbital make-up of the electronic states", "method": {"name": "r²SCAN+U (U = 1.7 eV on Mn, 1 eV on Cr and 1.4 eV on Ti), with Löwdin's projections of the states", "program": "our DFT code", "known_error": "In our tests on eleven compounds of Cr to Ni, VASP's U, which acts on other orbitals than our DFT code's, gave the d states 1 to 9 points more of the valence edge, in one made the lowest empty state another band's, and moved the d states' centre up by up to 0.4 eV and the anion's p down by up to 0.6 in the five where those were compared, while another choice of orbitals often changes a share by 10 to 60% of itself."}, "notes": ["Our DFT code projects the states on free atoms' orbitals, made orthogonal by Löwdin's method, and our own script averages over energy, so counts and shares are approximate.", "A shell's centre is the mean energy of the middle 80% of its filled states, over all its element's atoms, and its marks are the means around their 10% and 90% points. Its count includes its share of the bonds, so a formally empty shell has one too.", "What a shell has below the lowest energy that is counted, as in the 2s bands of N, O and F, is left out, so its count can be short.", "Energies are from the valence-band top, and states are counted down to −12 eV. A shell may have gaps between its marks, so its centre is a mean and needn't be a level. Weight in a distant band can pull a mark far out, and the centre too.", "The U lowers the filled states of the shell that it acts on and raises the empty ones, so these figures depend on its size.", "The shares of the highest filled and the lowest empty state are means over any states that are degenerate with them. Those within 0.3 eV can differ, since a flatter band nearby can outweigh that state.", "The rest of the states lies in shells that aren't named, such as most elements' outer s, or in no orbital, as between the atoms. Most metals' empty p shells aren't projected on, so their neighbours' counts and shares take in part of that weight.", "The remaining notes are on the crystal's structure and ground state.", "In our tests on oxides, the gap in r²SCAN with a U missed measured ones by 0.5 eV on average, and was about as often too wide as too narrow.", "r²SCAN+U can choose the wrong magnetic order, or give one to a crystal that really has none."], "structure": {"cell": {"a": 5.076, "c": 13.759}, "sites": [["Mn", "3a", 0, 0, 0], ["Cr", "3a", 0, 0, 0.2106], ["Cr", "3a", 0, 0, 0.7111], ["Ti", "3a", 0, 0, 0.5091], ["O", "9b", -0.0028, 0.3162, 0.1197], ["O", "9b", 0.0574, 0.6954, 0.2798]], "relaxed_in": "r²SCAN+U (U = 1.7 eV on Mn, 1 eV on Cr and 1.4 eV on Ti)", "starting_structure": "a calculated one from the Alexandria database"}, "values": {"filled_shells": {"Mn 3d": {"electrons_per_atom": 5.2, "centre_eV": -2.34, "lower_mark_eV": -5.2, "upper_mark_eV": -0.2}, "Cr 3d": {"electrons_per_atom": 4.1, "centre_eV": -2.74, "lower_mark_eV": -5.8, "upper_mark_eV": -0.7}, "Ti 3d": {"electrons_per_atom": 1.9, "centre_eV": -4.47, "lower_mark_eV": -6.2, "upper_mark_eV": -1.4}, "O 2p": {"electrons_per_atom": 5.0, "centre_eV": -4.01, "lower_mark_eV": -6.0, "upper_mark_eV": -1.7}}, "shares_within_0.3_eV_of_the_valence_band_top_percent": {"Mn 3d": 51, "O 2p": 39, "Ti 3d": 4, "Cr 3d": 3, "the rest": 3}, "shares_within_0.3_eV_of_the_conduction_band_bottom_percent": {"Ti 3d": 51, "Cr 3d": 33, "O 2p": 10, "Mn 3d": 1, "the rest": 6}, "shares_of_the_highest_filled_state_percent": {"Mn 3d": 47, "O 2p": 44, "Cr 3d": 4, "Ti 3d": 2, "the rest": 3}, "shares_of_the_lowest_empty_state_percent": {"Ti 3d": 44, "Cr 3d": 40, "O 2p": 9, "the rest": 7}, "other_spins_edge_below_the_valence_band_top_eV": 0.5, "other_spins_edge_above_the_conduction_band_bottom_eV": 0.02, "top_and_bottom_have_opposite_spins": true}, "ground_state": {"method": "r²SCAN+U", "program": "our DFT code", "energy_above_hull_meV_per_atom": 48, "magnetic_order": "ferrimagnetic"}, "run_times": {"this_property": ["Our DFT code, r²SCAN+U single point with density of states (10 atoms, 6×6×6 k-mesh, 13×13×13 k-mesh for the density of states, spin-polarised): 55 s on 16 vCPUs (AMD EPYC)."]}}